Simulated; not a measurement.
{"formula": "PbEuTe2", "space_group": "P4/mmm", "property": "orbital make-up of the electronic states", "method": {"name": "r²SCAN+rVV10, with Löwdin's projections of the states", "program": "our DFT code", "known_error": "In our tests on 61 crystals, our DFT code and VASP agreed within 0.05 eV on a centre and 1 point on a share nine times in ten, but another choice of orbitals often changes a share by 10 to 60% of itself, and typically moves a centre by 0.1 eV, or by 0.3 for an early metal's d and 0.7 for a metal's p."}, "notes": ["Our DFT code projects the states on free atoms' orbitals, made orthogonal by Löwdin's method, and our own script averages over energy, so counts and shares are approximate.", "A shell's centre is the mean energy of the middle 80% of its filled states, over all its element's atoms, and its marks are the means around their 10% and 90% points. Its count includes its share of the bonds, so a formally empty shell has one too.", "The shares of the highest filled and the lowest empty state are means over any states that are degenerate with them. Those within 0.3 eV can differ, since a flatter band nearby can outweigh that state.", "The rest of the states lies in shells that aren't named, such as most elements' outer s, or in no orbital, as between the atoms. Most metals' empty p shells aren't projected on, so their neighbours' counts and shares take in part of that weight.", "The d shell of Eu is wide enough to take in part of the neighbours' states, so its weight in the filled states can be too high.", "These states are calculated without spin–orbit coupling, which would split Eu 4f, Pb 6p and Te 5p, and could mix or swap the make-up of the band edges.", "The remaining notes are on the crystal's structure and ground state.", "r²SCAN can make the volume of a compound of divalent Eu 5% too small.", "r²SCAN puts europium's filled 4f states too high, so the real gap may be much wider than r²SCAN's.", "With spin–orbit coupling a gap in r²SCAN+rVV10 is usually too narrow, so it needn't be nearer the real one than the gap without.", "r²SCAN+rVV10 can choose the wrong magnetic order, or give one to a crystal that really has none."], "structure": {"cell": {"a": 4.607, "c": 6.527}, "sites": [["Pb", "1a", 0, 0, 0], ["Eu", "1d", 0.5, 0.5, 0.5], ["Te", "1b", 0, 0, 0.5], ["Te", "1c", 0.5, 0.5, 0]], "relaxed_in": "r²SCAN+rVV10", "starting_structure": "a calculated one from the Materials Project"}, "values": {"filled_shells": {"Pb 6s": {"electrons_per_atom": 1.9, "centre_eV": -8.53, "lower_mark_eV": -11.1, "upper_mark_eV": -3.0}, "Pb 6p": {"electrons_per_atom": 1.8, "centre_eV": null, "lower_mark_eV": null, "upper_mark_eV": -2.2}, "Eu 5d": {"electrons_per_atom": 1.4, "centre_eV": null, "lower_mark_eV": null, "upper_mark_eV": -2.1}, "Eu 4f": {"electrons_per_atom": 6.9, "centre_eV": -0.14, "lower_mark_eV": -0.2, "upper_mark_eV": -0.1}, "Te 5s": {"electrons_per_atom": 1.7, "centre_eV": -11.65, "lower_mark_eV": -12.3, "upper_mark_eV": -9.8}, "Te 5p": {"electrons_per_atom": 4.5, "centre_eV": -3.04, "lower_mark_eV": -4.6, "upper_mark_eV": -2.0}}, "shares_within_0.3_eV_of_the_valence_band_top_percent": {"Eu 4f": 98, "Te 5p": 1, "Pb 6p": 1}, "shares_within_0.3_eV_of_the_conduction_band_bottom_percent": {"Pb 6p": 69, "Eu 4f": 12, "Te 5s": 11, "Te 5p": 4, "Eu 5d": 1, "the rest": 4}, "shares_of_the_highest_filled_state_percent": {"Eu 4f": 93, "Te 5p": 7}, "shares_of_the_lowest_empty_state_percent": {"Pb 6p": 54, "Eu 4f": 29, "Te 5s": 13, "the rest": 3}}, "ground_state": {"method": "r²SCAN+rVV10", "program": "our DFT code", "energy_above_hull_meV_per_atom": 5, "magnetic_order": "antiferromagnetic"}, "notes_on_the_results": {"notes": ["Part of Pb 6p lies far down, among the s bands, which pull its lower mark down to −10.5 eV, and can pull its centre too, which comes out at −4.26 eV, so neither is given as a value.", "Part of Eu 5d lies far down, among the s bands, which pull its lower mark down to −11.7 eV, and can pull its centre too, which comes out at −4.53 eV, so neither is given as a value.", "Energies are from the valence-band top, and states are counted down to −12 eV, or −17 for Pb 6s, Pb 6p, Eu 5d, Te 5s and Te 5p. A shell may have gaps between its marks, so its centre is a mean and needn't be a level. Weight in a distant band can pull a mark far out, and the centre too."]}, "run_times": {"this_property": ["Our DFT code, r²SCAN+rVV10 single point with density of states (8 atoms, 112 k-points, 768-point k-mesh for the density of states, spin-polarised): 49 s on 16 vCPUs (Intel Xeon)."]}}